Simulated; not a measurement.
{"formula": "C12H8CuN8NiO4", "space_group": "C2/c", "property": "effective masses", "method": {"name": "r²SCAN+rVV10 without spin–orbit coupling or phonons, as the bare bands' conductivity masses, averaged over each edge's carriers at 300 K", "program": "The DFT code and BoltzTraP2 26.3.1"}, "notes": ["A carrier's mass is the harmonic mean over directions.", "The distance to the next band is the least at one k-point, among the states within 0.1 eV of the edge.", "A density-of-states mass is that of one band with both spins which would hold as many carriers.", "The moments are held in their order, which a real crystal may have lost at 300 K. Another order, even of nearly the same energy, can halve or double a heavy mass.", "Values are capped at 50 mₑ. A heavier mass is only rough, and the interpolation's noise can make it far too light.", "Coordinates of k are in the reciprocal axes of the conventional cell.", "The remaining notes are on the crystal's structure and ground state.", "r²SCAN makes azides too stable beside N₂. So an azide can seem stable though the real one would release energy by giving off N₂.", "r²SCAN binds monovalent Cu in oxides too weakly against divalent Cu and the metal, by about 0.1 eV for each Cu atom in our test against measurement. So it makes Cu₂O unstable against CuO and Cu, though the real one is stable.", "Without a U, the gap in r²SCAN+rVV10 of a compound with moments on an open d shell can be several times too narrow.", "r²SCAN+rVV10 can choose the wrong magnetic order, or give one to a crystal that really has none."], "caution": "Some of these results are doubtful; see the notes after them.", "structure": {"cell": {"a": 12.53, "b": 13.33, "c": 10.387, "beta": 105.84}, "sites": [["Cu", "4a", 0, 0, 0], ["Ni", "4e", 0, 0.1445, 0.25], ["C", "8f", 0.1335, 0.3385, 0.3065], ["C", "8f", 0.1379, 0.0434, 0.817], ["C", "8f", 0.1929, 0.223, 0.1765], ["C", "8f", 0.2113, 0.4082, 0.2914], ["C", "8f", 0.2191, 0.1167, 0.7876], ["C", "8f", 0.2266, 0.2123, 0.8423], ["O", "8f", 0.1043, 0.0647, 0.9178], ["O", "8f", 0.1109, 0.0309, 0.2407], ["N", "8f", 0.0269, 0.2772, 0.5823], ["N", "8f", 0.037, 0.207, 0.5229], ["N", "8f", 0.0492, 0.1346, 0.4584], ["N", "8f", 0.1222, 0.248, 0.2475], ["H", "8f", 0.0772, 0.3556, 0.3662], ["H", "8f", 0.1702, 0.2358, 0.8986], ["H", "8f", 0.1824, 0.1492, 0.1317], ["H", "8f", 0.2165, 0.481, 0.339]], "relaxed_in": "r²SCAN+rVV10", "starting_structure": "a measured one from the Crystallography Open Database"}, "values": {"electron_mass_mₑ": "over 50", "electron_masses_by_direction_mₑ": {"at 14° from c": 40, "along b": "over 50", "at 14° from the normal to the bc plane": "over 50"}, "electron_density_of_states_mass_mₑ": 12, "effective_density_of_conduction_states_at_300_K_per_cm3": 1e+21, "conduction_bottom_at": "Γ", "distance_to_the_next_conduction_band_of_its_spin_eV": 0.0, "distance_to_the_conduction_bottom_of_the_other_spin_eV": 0.88, "hole_mass_mₑ": 25, "hole_masses_by_direction_mₑ": {"at 12° from c": 11, "at 12° from the normal to the bc plane": "over 50", "along b": "over 50"}, "hole_density_of_states_mass_mₑ": 8.4, "effective_density_of_valence_states_at_300_K_per_cm3": 6.1e+20, "valence_top_at": "near k = (0.48, 0, −0.33)", "distance_to_the_next_valence_band_of_its_spin_eV": 0.0, "distance_to_the_valence_top_of_the_other_spin_eV": 0.25}, "ground_state": {"method": "r²SCAN+rVV10", "program": "dft", "energy_above_hull_meV_per_atom": 295, "magnetic_order": "ferromagnetic", "kind_of_order_is_decided_in_this_method": false}, "notes_on_the_results": {"notes": ["Electrons, whose edge lies at Γ: 40.3 mₑ at 14° from c, 170 along b and 240 at 14° from the normal to the bc plane, with a harmonic mean of 86. Their density-of-states mass, that of one band with both spins which would hold as many carriers as all their valleys do, is 11.8 mₑ. At the edge's own wavevector, the next band of its spin lies 0.06 eV higher. Among the states within 0.1 eV of the edge, that vertical distance falls to zero. The other spin's edge lies about 0.88 eV higher.", "Holes, whose edge lies at a point near k = (0.48, 0, −0.33): 11.3 mₑ at 12° from c, 55 at 12° from the normal to the bc plane and 71 along b, with a harmonic mean of 24.9. Their density-of-states mass, that of one band with both spins which would hold as many carriers as all their valleys do, is 8.43 mₑ. At the edge's own wavevector, the next band of its spin lies 0.10 eV lower. Among the states within 0.1 eV of the edge, that vertical distance falls to zero. The other spin's edge lies about 0.25 eV lower.", "The gap of these bands, 1.34 eV, is well under HSE06's, 3.15, but HSE06 can overstate the gaps of such compounds, so either may be the nearer.", "The remaining notes are on the crystal's structure and ground state.", "The magnetic order is undecided, since the lowest states are too close to rank with confidence."], "on_the_method": {"known_error": "We have no test on magnets or on bands as narrow as its electrons' and holes', whose masses depend strongly on the functional, and whose real carriers often hop as small polarons."}}, "run_times": {"this_property": ["r²SCAN+rVV10 single point with band energies, 6 runs (68 atoms, 48 k-points, spin-polarised): from 41 s (bands at 1 k-point) to 3.5 min (bands at 320 k-points) on 16 vCPUs (AMD EPYC), summing to 14 min.", "BoltzTraP2, band interpolation and Boltzmann transport (68 atoms, 10 bands, 215 irreducible k-points): 5 s on 4 vCPUs (AMD EPYC).", "Together these used 3.6 vCPU-hours."]}}